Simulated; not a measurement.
{"formula": "Ba2V3O9", "space_group": "P2_1", "property": "electric field gradients and quadrupole couplings", "method": {"name": "r²SCAN+U (U = 1 eV on V)", "program": "dft", "known_error": "In our tests on 74 crystals, none a known magnet or with a U, 83 quadrupole couplings lay typically 10% from the measured ones, but small ones can be far off, and in four salts with nearly degenerate d orbitals Fe's Mössbauer splittings were mostly 1.6 to 3 times too large."}, "notes": ["The gradients are for atoms at rest. Vzz is the tensor's principal value of largest size. A coupling is the size of eQVzz/h, for the isotope's tabulated quadrupole moment Q (Stone, IAEA, INDC(NDS)-0833, 2021). A site's number counts its element's sites in the structure's order.", "The gradients are those of the magnetic state, whose order, uneven filling of the orbitals or slight distortion can give a site a gradient or an asymmetry that the structure's symmetry forbids. Where it makes a site's atoms differ, the largest is given. An NQR line leaves out the hyperfine field of that order, which would split it.", "The remaining notes are on the crystal's structure and ground state.", "r²SCAN+U can choose the wrong magnetic order, or give one to a crystal that really has none.", "A U can give moments to a compound with one d electron that really has none, as it does the metal SrVO₃, and VO₂, whose ions really pair."], "caution": "The crystal's structure or ground state is in some doubt; see the notes after the results.", "structure": {"cell": {"a": 8.341, "b": 5.884, "c": 9.365, "beta": 114.53}, "sites": [["Ba", "2a", 0.2041, 0, 0.0904], ["Ba", "2a", 0.2041, 0.5313, 0.7327], ["V", "2a", 0.0832, 0.5011, 0.309], ["V", "2a", 0.486, 0.506, 0.1828], ["V", "2a", 0.4772, 0.2287, 0.4909], ["O", "2a", 0.0093, 0.7383, 0.2004], ["O", "2a", 0.0178, 0.2816, 0.1811], ["O", "2a", 0.0169, 0.9645, 0.5716], ["O", "2a", 0.2767, 0.5127, 0.049], ["O", "2a", 0.3223, 0.5054, 0.4252], ["O", "2a", 0.3397, 0.0112, 0.4253], ["O", "2a", 0.3792, 0.99, 0.9078], ["O", "2a", 0.4821, 0.7604, 0.702], ["O", "2a", 0.474, 0.2535, 0.7019]], "relaxed_in": "r²SCAN+U (U = 1 eV on V)", "starting_structure": "a measured one from the Crystallography Open Database"}, "values": {"sites": {"Ba1": {"Vzz_1e21_V_per_m2": -9.05, "asymmetry": 0.15, "isotope": "137Ba", "quadrupole_coupling_size_MHz": 51.6, "highest_NQR_line_MHz": 25.9}, "Ba2": {"Vzz_1e21_V_per_m2": -10.6, "asymmetry": 0.51, "isotope": "137Ba", "quadrupole_coupling_size_MHz": 60.5, "highest_NQR_line_MHz": 31.6}, "V1": {"Vzz_1e21_V_per_m2": -2.59, "asymmetry": 0.25, "Vzz_axis": "at 34° to its shortest bond (to O)", "isotope": "51V", "quadrupole_coupling_size_MHz": 3.26, "highest_NQR_line_MHz": 0.694}, "V2": {"Vzz_1e21_V_per_m2": -2.25, "asymmetry": 0.57, "Vzz_axis": "at 35° to its shortest bond (to O)", "isotope": "51V", "quadrupole_coupling_size_MHz": 2.83, "highest_NQR_line_MHz": 0.585}, "V3": {"Vzz_1e21_V_per_m2": 5.22, "asymmetry": 0.63, "Vzz_axis": "at 14° to its shortest bond (to O)", "isotope": "51V", "quadrupole_coupling_size_MHz": 6.57, "highest_NQR_line_MHz": 1.35}, "O1": {"Vzz_1e21_V_per_m2": -2.13, "asymmetry": 0.7, "isotope": "17O", "quadrupole_coupling_size_MHz": 1.32, "highest_NQR_line_MHz": 0.366}, "O2": {"Vzz_1e21_V_per_m2": -2.29, "asymmetry": 0.59, "isotope": "17O", "quadrupole_coupling_size_MHz": 1.42, "highest_NQR_line_MHz": 0.401}, "O3": {"Vzz_1e21_V_per_m2": -1.43, "asymmetry": 0.54, "isotope": "17O", "quadrupole_coupling_size_MHz": 0.882, "highest_NQR_line_MHz": 0.252}, "O4": {"Vzz_1e21_V_per_m2": -2.12, "asymmetry": 0.23, "isotope": "17O", "quadrupole_coupling_size_MHz": 1.31, "highest_NQR_line_MHz": 0.39}, "O5": {"Vzz_1e21_V_per_m2": -5.86, "asymmetry": 0.34, "isotope": "17O", "quadrupole_coupling_size_MHz": 3.63, "highest_NQR_line_MHz": 1.06}, "O6": {"Vzz_1e21_V_per_m2": 2.59, "asymmetry": 0.25, "isotope": "17O", "quadrupole_coupling_size_MHz": 1.6, "highest_NQR_line_MHz": 0.475}, "O7": {"Vzz_1e21_V_per_m2": -1.71, "asymmetry": 0.35, "isotope": "17O", "quadrupole_coupling_size_MHz": 1.06, "highest_NQR_line_MHz": 0.31}, "O8": {"Vzz_1e21_V_per_m2": 3.98, "asymmetry": 0.43, "isotope": "17O", "quadrupole_coupling_size_MHz": 2.46, "highest_NQR_line_MHz": 0.714}, "O9": {"Vzz_1e21_V_per_m2": 3.82, "asymmetry": 0.59, "isotope": "17O", "quadrupole_coupling_size_MHz": 2.37, "highest_NQR_line_MHz": 0.669}}}, "ground_state": {"method": "r²SCAN+U", "program": "dft", "energy_above_hull_meV_per_atom": 0, "magnetic_order": "antiferromagnetic"}, "notes_on_the_results": {"notes": ["By Löwdin's projections, V1's d orbitals hold 3.27 electrons, and dxy + dx²−y² − (dxz + dyz)/2 − dz² is −0.12, with z along the axis of Vzz; V2's d orbitals hold 3.27 electrons, and dxy + dx²−y² − (dxz + dyz)/2 − dz² is −0.13, with z along the axis of Vzz; V3's d orbitals hold 3.19 electrons, and dxy + dx²−y² − (dxz + dyz)/2 − dz² is +0.43, with z along the axis of Vzz. These counts move charge from anions to cations, so they compare only between sites with like neighbours, and to about 0.03 electron. A positive imbalance makes Vzz more positive, but uneven p orbitals, which aren't counted, often outweigh it.", "The remaining notes are on the crystal's structure and ground state.", "In rougher runs, whose k-points may differ, another magnetic order has nearly the lowest one's energy, and a gap in r²SCAN+U that is about 0.4 eV narrower.", "The electrons with a U may settle in several states, and this is the lowest that a search found in this cell."]}, "run_times": {"this_property": ["r²SCAN+U single point with electric field gradients (28 atoms, 96 k-points, spin-polarised): 2.7 min on 16 vCPUs (AMD EPYC).", "r²SCAN+U single point (28 atoms, 96 k-points, spin-polarised): 2.0 min on 16 vCPUs (AMD EPYC).", "Together these used 76 vCPU-minutes."]}}